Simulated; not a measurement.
{"material": "amorphous Ge₃₅Se₃₈Te₂₇", "family": "selector and phase-change alloys", "design": {"base": "Ge", "second": "Se", "second_percent": 38, "third": "Te", "third_percent": 27, "fourth": null, "fourth_percent": 0}, "nominal_atomic_percent": {"Ge": 35.0, "Se": 38.0, "Te": 27.0}, "method": "One cell of this glass, which learned potentials quenched from the melt and DFT then relaxed. One cell's values scatter about the glass's. The melts were cooled under a load, which was chosen to bring six trial glasses near their measured densities. So fast a quench leaves more disorder than a real glass has, and the composition may really crystallise or unmix. VASP then calculated the cells in r²SCAN+rVV10 at one k-point, without spin. A cell counts as relaxed if no force is over 0.15 eV/Å. A learned potential proposes how the ions follow a strain or a field, and directions in which it slides are pinned. That can leave one cell's modulus a fifth too high. The moduli are Voigt's averages, an upper bound. Neighbours are counted within 0.4 Å of the sum of their covalent radii but not across four-membered rings, and their means are over the atoms. The mean bond length averages each kind of bond's median. The formation energy is from the elements' crystals and molecules, whose runs had their own cutoff and k-meshes, with no correction. The electrons' responses are plain r²SCAN's. The spectrum is of independent electrons on a finer mesh, with the empty bands raised by HSE06's shift. Tauc's line is fitted where α is 100,000 to 400,000 per cm. The index is at 1550 nm, from that spectrum alone. The index leaves out the defects' absorption, below the Tauc gap or under 0.25 eV in r²SCAN. A nearly gapless cell's index can be a fifth from the others'.", "check_against_measurements": {"summary": "Against measurements on chalcogenide films and glasses, this method's mean error, and its root-mean-square error in a change, were: density 3% low and 4% (32 cases, and 1 with no value); Young's modulus 14% low and 20% (32 cases); index 7% high and 11% (18 cases); dielectric constant κ 4% high and 24% (8 cases, and 2 with no value); Tauc gap 22% low and 29% (27 cases). Over amorphous materials of all sorts, they were 1% high and 2% for 50 bond lengths, and 1% high and 13% for 53 coordination numbers. Between like materials the Tauc gap did no better than predicting no change. There were too few cases to judge dielectric constant κ. No formation energy or thermal conductivity was compared.", "properties": {"density": {"bar": "met", "least_change_taken_as_resolved": "10%"}, "Young's modulus": {"bar": "missed, with an error in a change of 20%, against a bar of 13% and 44% for predicting no change", "least_change_taken_as_resolved": "22%"}, "refractive index": {"bar": "missed, with an error in a change of 11%, against a bar of 3.5% and 22% for predicting no change", "least_change_taken_as_resolved": "13%"}, "mean bond length": {"bar": "missed, with an error in a change of 2.7% among films, against a bar of 2% and 22% for predicting no change", "least_change_taken_as_resolved": "4%"}, "mean coordination number": {"bar": "missed, with an error in a change of 13% (15% among films), against a bar of 10% and 69% for predicting no change", "least_change_taken_as_resolved": "17%"}}, "failed": {"Tauc gap, between like materials": "an error in a change of 29%, against a bar of 9% and 24% for predicting no change"}}, "atoms_in_the_cell": {"Ge": 35, "Se": 38, "Te": 27}, "density_g_per_cm3": 4.625, "youngs_modulus_gpa": 16.662, "mean_coordination": 2.7, "mean_bond_length_angstrom": 2.487, "formation_energy_ev_per_atom": -0.091, "static_dielectric_constant": 12.101, "refractive_index": 3.009, "tauc_gap_ev": 1.174, "bulk_modulus_gpa": 13.294, "shear_modulus_gpa": 6.453, "electronic_dielectric_constant": 8.169, "hse06_gap_between_levels_at_gamma_ev": 0.987, "failures": [], "structure_from_the_learned_potential": {"cubic_cell_side_angstrom": 14.668, "positions_angstrom": {"Ge": [[10.189, 8.43, 4.181], [0.153, 6.467, 4.447], [5.977, 1.139, 3.621], [14.528, 12.498, 7.727], [13.643, 3.713, 11.885], [1.15, 9.613, 6.111], [8.92, 5.857, 6.389], [12.576, 2.816, 9.783], [3.347, 7.18, 3.784], [10.895, 13.496, 7.928], [4.332, 4.095, 8.987], [5.005, 11.42, 1.6], [8.698, 3.131, 3.927], [12.582, 12.368, 13.526], [13.604, 1.188, 8.193], [8.2, 1.885, 0.16], [10.602, 9.4, 14.608], [0.708, 6.812, 0.602], [5.706, 1.097, 10.132], [0.894, 3.368, 2.505], [4.247, 9.071, 11.031], [11.658, 11.352, 10.402], [14.296, 6.774, 9.092], [10.205, 4.878, 9.696], [5.41, 2.484, 12.197], [12.047, 7.241, 11.788], [6.819, 4.707, 3.583], [8.369, 7.423, 1.761], [7.357, 12.764, 8.855], [0.155, 3.041, 0.025], [8.287, 13.348, 0.795], [11.318, 10.827, 1.938], [1.047, 9.131, 11.679], [2.435, 6.631, 7.409], [3.791, 8.128, 14.616]], "Se": [[14.171, 6.08, 11.658], [3.324, 8.652, 5.981], [8.956, 0.022, 13.574], [6.553, 0.439, 1.31], [7.322, 3.458, 13.312], [12.573, 8.287, 13.867], [2.817, 10.939, 11.369], [2.079, 5.288, 5.209], [8.811, 12.908, 6.93], [10.148, 3.97, 5.598], [12.317, 11.564, 7.561], [10.215, 5.745, 11.917], [4.763, 5.887, 7.567], [5.89, 2.499, 8.24], [1.173, 10.588, 8.286], [14.032, 7.945, 6.179], [4.38, 14.199, 4.228], [10.89, 13.828, 10.224], [8.24, 5.686, 8.668], [12.057, 9.854, 3.969], [7.023, 6.487, 5.115], [10.238, 7.835, 6.467], [1.598, 9.002, 14.236], [5.493, 8.607, 13.039], [7.926, 1.115, 4.928], [10.242, 2.506, 10.013], [7.734, 14.601, 10.313], [13.828, 11.692, 11.663], [4.643, 9.065, 1.988], [8.762, 7.986, 14.163], [14.589, 14.104, 9.455], [1.112, 8.06, 2.905], [11.832, 0.626, 6.69], [2.639, 7.433, 10.614], [12.579, 3.673, 14.015], [1.118, 2.934, 12.453], [6.742, 5.742, 1.46], [10.377, 6.579, 2.694]], "Te": [[3.503, 13.458, 13.054], [1.718, 3.552, 9.059], [7.863, 10.606, 10.278], [10.06, 2.788, 1.735], [8.101, 9.599, 3.156], [3.201, 5.692, 0.537], [6.046, 8.935, 9.15], [3.668, 14.202, 9.77], [13.673, 11.412, 1.012], [3.783, 1.508, 13.937], [4.511, 4.791, 11.476], [12.42, 4.9, 8.19], [14.059, 1.107, 2.842], [5.858, 12.13, 3.999], [4.625, 3.332, 3.616], [12.205, 0.263, 13.759], [0.59, 2.554, 6.71], [0.85, 11.29, 4.138], [10.155, 11.435, 13.049], [6.888, 11.419, 14.467], [0.92, 13.601, 5.651], [13.353, 4.689, 3.352], [0.067, 0.368, 0.27], [2.814, 12.642, 0.942], [4.985, 12.834, 7.783], [10.08, 13.045, 2.631], [12.179, 8.466, 9.554]]}}, "structure_relaxed_by_dft": {"cubic_cell_side_angstrom": 14.777, "positions_angstrom": {"Ge": [[10.262, 8.483, 4.186], [0.217, 6.59, 4.423], [5.974, 1.193, 3.579], [14.545, 12.552, 7.744], [13.8, 3.638, 11.868], [1.182, 9.73, 6.14], [8.971, 5.87, 6.368], [12.644, 2.767, 9.812], [3.449, 7.251, 3.88], [10.978, 13.468, 8.068], [4.309, 4.152, 9.062], [5.106, 11.502, 1.684], [8.707, 3.262, 3.844], [12.671, 12.395, 13.865], [13.675, 1.115, 8.256], [8.24, 1.833, 0.098], [10.907, 9.122, 0.078], [0.697, 7.01, 0.622], [5.669, 1.155, 10.285], [0.906, 3.408, 2.488], [4.249, 9.207, 11.097], [11.796, 11.326, 10.813], [14.505, 6.608, 8.865], [10.317, 4.868, 9.647], [5.333, 2.531, 12.341], [12.433, 7.199, 11.61], [6.833, 4.819, 3.51], [8.442, 7.5, 1.612], [7.415, 12.942, 9.042], [0.22, 2.953, 14.699], [8.451, 13.516, 1.132], [10.978, 11.107, 2.055], [0.99, 9.271, 11.78], [2.494, 6.745, 7.436], [3.795, 8.307, 14.713]], "Se": [[14.508, 5.916, 11.447], [3.387, 8.778, 6.001], [9.064, 14.632, 13.812], [6.593, 0.42, 1.298], [7.343, 3.41, 13.37], [12.86, 8.206, 13.657], [2.803, 11.057, 11.44], [2.095, 5.362, 5.23], [8.842, 13.02, 7.089], [10.203, 4.009, 5.521], [12.37, 11.622, 7.415], [10.502, 5.833, 11.808], [4.806, 5.939, 7.65], [5.863, 2.54, 8.369], [1.16, 10.68, 8.322], [14.192, 8.029, 6.164], [4.42, 14.346, 4.273], [10.877, 13.694, 10.386], [8.326, 5.668, 8.663], [12.017, 9.999, 4.011], [7.012, 6.474, 5.182], [10.326, 7.809, 6.467], [1.599, 9.19, 14.371], [5.485, 8.789, 13.125], [7.879, 1.31, 4.927], [10.284, 2.512, 10.045], [7.737, 0.051, 10.467], [13.991, 11.88, 11.981], [4.751, 9.125, 2.001], [8.88, 7.891, 14.129], [14.615, 14.124, 9.525], [1.253, 8.191, 2.946], [11.856, 0.553, 6.824], [2.652, 7.564, 10.638], [12.793, 3.769, 14.011], [1.082, 2.624, 12.434], [6.703, 5.896, 1.421], [10.387, 6.627, 2.664]], "Te": [[3.515, 13.519, 13.252], [1.701, 3.597, 9.072], [7.83, 10.848, 10.565], [10.035, 2.944, 1.628], [8.084, 9.551, 3.227], [3.189, 5.841, 0.436], [6.152, 9.103, 9.318], [3.7, 14.294, 9.925], [13.589, 11.439, 1.272], [3.791, 1.471, 14.12], [4.347, 4.824, 11.579], [12.467, 4.793, 8.096], [14.022, 1.295, 2.875], [5.909, 12.288, 4.081], [4.648, 3.385, 3.379], [12.218, 0.197, 14.063], [0.565, 2.503, 6.771], [0.802, 11.419, 4.199], [10.343, 11.344, 13.255], [7.129, 11.534, 0.036], [1.003, 13.678, 5.765], [13.528, 4.849, 3.242], [14.762, 0.283, 0.402], [2.86, 12.622, 1.002], [5.064, 13.017, 7.924], [10.154, 13.593, 3.005], [12.705, 8.572, 9.472]]}}, "run_times": ["melt and quench on a learned NEP in LAMMPS, and an anneal on PET-MAD-S 1.6, 6 runs (100 atoms): 723 to 1,490 s each on 4 vCPUs (AMD EPYC, Intel Xeon).", "r²SCAN+rVV10 relaxation in VASP, 6 runs (100 atoms): 671 to 1,259 s each on 16 vCPUs (AMD EPYC, Intel Xeon).", "r²SCAN response to a field in VASP, 4 runs (100 atoms): 1,283 to 2,781 s each on 16 vCPUs (AMD EPYC, Intel Xeon).", "r²SCAN+rVV10 force constants in VASP, 4 runs (100 atoms): 403 to 584 s each on 16 vCPUs (AMD EPYC, Intel Xeon).", "r²SCAN+rVV10 elastic constants in VASP, 6 runs (100 atoms): 819 to 1,271 s each on 16 vCPUs (AMD EPYC, Intel Xeon).", "HSE06 levels in VASP, 4 runs (100 atoms): 151 to 244 s each on 16 vCPUs (AMD EPYC, Intel Xeon).", "r²SCAN optical spectrum in VASP, 4 runs (100 atoms): 420 to 818 s each on 16 vCPUs (AMD EPYC, Intel Xeon)."]}